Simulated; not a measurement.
{"series": "Ions by the loss of NtBu from Nb(NtBu)Fₙ, in the gas", "what_changes": "the number of F ligands, n", "about": "These values are gathered from the members' own records, and the series may have further members that aren't given here. A pair of members is compared in the methods that have both. The methods disagree on it if two put it in opposite orders, each by more than any stated margin, and it's otherwise too close to tell if one is within that margin. Signs are counted likewise. A percentage is null where the mean size is within the margin. Agreement between methods doesn't show that they're right.", "quantities": [{"quantity": "the threshold at 0 K of dissociative attachment, with the electron on what is lost, in eV", "methods_and_checks": ["A threshold is the least energy that an electron has to bring for the parts at rest, with no barrier or resonance calculated, and a negative one means that the step gives out energy. Single points in PySCF, in a triple-zeta basis with diffuse functions (quadruple zeta for CCSD(T)), on ωB97X-D3(BJ) structures, with a shared spin–orbit shift and, unless the value is vertical, zero-point energy. A member may never have been made. Each ion has the lowest form that any start reached. Other isomers weren't searched for, and may lie lower. Thresholds of attachment aren't checked against measurements."], "members": [{"member": "e⁻ + Nb(NtBu) → Nb + NtBu⁻", "note": "ωB97M-V is 0.45 eV from CCSD(T) for this value, so the main value is unsure.", "ωB97M-V": 4.76, "PBE0-D3(BJ)": 4.89, "r²SCAN-D4": 4.8, "B2GP-PLYP-D3(BJ)": 5.35, "CCSD(T)": 5.21}, {"member": "e⁻ + Nb(NtBu)F → NbF + NtBu⁻", "note": "ωB97M-V is 0.39 eV from CCSD(T) for this value, so the main value is unsure.", "ωB97M-V": 4.94, "PBE0-D3(BJ)": 5.0, "r²SCAN-D4": 4.95, "B2GP-PLYP-D3(BJ)": 5.49, "CCSD(T)": 5.33}, {"member": "e⁻ + Nb(NtBu)F2 → NbF2 + NtBu⁻", "ωB97M-V": 4.8, "PBE0-D3(BJ)": 4.83, "r²SCAN-D4": 4.82, "B2GP-PLYP-D3(BJ)": 5.24}, {"member": "e⁻ + Nb(NtBu)F3 → NbF3 + NtBu⁻", "note": "The singlet of NbF3 lies too close to its triplet to be sure of its spin.", "ωB97M-V": 5.23, "PBE0-D3(BJ)": 5.32, "r²SCAN-D4": 5.33, "B2GP-PLYP-D3(BJ)": 5.77}], "agreement": {"margin": 0.05, "all methods": {"on_each_member's_sign": {"agree": 4, "disagree": 0}, "on_each_pair's_order": {"agree": 5, "disagree": 0, "too_close_to_tell": 1}}, "PBE0-D3(BJ) against ωB97M-V": {"on_each_member's_sign": {"agree": 4, "disagree": 0}, "on_each_pair's_order": {"agree": 5, "disagree": 0, "too_close_to_tell": 1}, "mean_difference": 0.0775, "mean_absolute_difference_as_percent_of_the_mean_size": 1.6, "mean_absolute_difference_in_changes_between_members_as_percent_of_their_mean_size": 21.3}, "r²SCAN-D4 against ωB97M-V": {"on_each_member's_sign": {"agree": 4, "disagree": 0}, "on_each_pair's_order": {"agree": 5, "disagree": 0, "too_close_to_tell": 1}, "mean_difference": 0.0425, "mean_absolute_difference_as_percent_of_the_mean_size": 0.9, "mean_absolute_difference_in_changes_between_members_as_percent_of_their_mean_size": 18.7}, "B2GP-PLYP-D3(BJ) against ωB97M-V": {"on_each_member's_sign": {"agree": 4, "disagree": 0}, "on_each_pair's_order": {"agree": 5, "disagree": 0, "too_close_to_tell": 1}, "mean_difference": 0.53, "mean_absolute_difference_as_percent_of_the_mean_size": 10.7, "mean_absolute_difference_in_changes_between_members_as_percent_of_their_mean_size": 29.7}, "CCSD(T) against ωB97M-V": {"on_each_member's_sign": {"agree": 2, "disagree": 0}, "on_each_pair's_order": {"agree": 1, "disagree": 0}, "mean_difference": 0.42, "mean_absolute_difference_as_percent_of_the_mean_size": 8.7, "mean_absolute_difference_in_changes_between_members_as_percent_of_their_mean_size": 33.3}}}, {"quantity": "the threshold at 0 K of dissociative ionisation, in eV", "methods_and_checks": ["A threshold is the least energy that an electron has to bring for the parts at rest, with no barrier or resonance calculated, and a negative one means that the step gives out energy. Single points in PySCF, in a triple-zeta basis with diffuse functions (quadruple zeta for CCSD(T)), on ωB97X-D3(BJ) structures, with a shared spin–orbit shift and, unless the value is vertical, zero-point energy. A member may never have been made. Each ion has the lowest form that any start reached. Other isomers weren't searched for, and may lie lower. The check that follows covers only the members that are marked as within it. On 16 measured thresholds of dissociative ionisation (of halomethanes, three hydrides and three carbonyls), ωB97M-V is off by a mean of 0.25 eV (2.1%), which passes the limit of 3% that was set beforehand, as do its trends."], "members": [{"member": "e⁻ + Nb(NtBu) → Nb⁺ + NtBu + 2 e⁻", "note": "ωB97M-V is 0.67 eV from CCSD(T) for this value, so the main value is unsure. CCSD(T) is unsure, since its triples move it by 0.75 eV for this value. Its own record has more doubts.", "ωB97M-V": 11.63, "PBE0-D3(BJ)": 11.97, "r²SCAN-D4": 12.16, "B2GP-PLYP-D3(BJ)": 12.25, "CCSD(T)": 12.3}, {"member": "e⁻ + Nb(NtBu)F → NbF⁺ + NtBu + 2 e⁻", "note": "ωB97M-V is 0.62 eV from CCSD(T) for this value, so the main value is unsure. CCSD(T) is unsure, since its triples move it by 0.64 eV for this value. Its own record has more doubts.", "ωB97M-V": 12.42, "PBE0-D3(BJ)": 12.58, "r²SCAN-D4": 12.65, "B2GP-PLYP-D3(BJ)": 13.02, "CCSD(T)": 13.04}, {"member": "e⁻ + Nb(NtBu)F2 → NbF2⁺ + NtBu + 2 e⁻", "ωB97M-V": 13.01, "PBE0-D3(BJ)": 13.15, "r²SCAN-D4": 13.39, "B2GP-PLYP-D3(BJ)": 13.56}, {"member": "e⁻ + Nb(NtBu)F3 → NbF3⁺ + NtBu + 2 e⁻", "ωB97M-V": 13.84, "PBE0-D3(BJ)": 13.86, "r²SCAN-D4": 13.8, "B2GP-PLYP-D3(BJ)": 14.31}], "agreement": {"margin": 0.05, "all methods": {"on_each_member's_sign": {"agree": 4, "disagree": 0}, "on_each_pair's_order": {"agree": 6, "disagree": 0}}, "PBE0-D3(BJ) against ωB97M-V": {"on_each_member's_sign": {"agree": 4, "disagree": 0}, "on_each_pair's_order": {"agree": 6, "disagree": 0}, "mean_difference": 0.165, "mean_absolute_difference_as_percent_of_the_mean_size": 1.3, "mean_absolute_difference_in_changes_between_members_as_percent_of_their_mean_size": 13.6}, "r²SCAN-D4 against ωB97M-V": {"on_each_member's_sign": {"agree": 4, "disagree": 0}, "on_each_pair's_order": {"agree": 6, "disagree": 0}, "mean_difference": 0.275, "mean_absolute_difference_as_percent_of_the_mean_size": 2.3, "mean_absolute_difference_in_changes_between_members_as_percent_of_their_mean_size": 25.8}, "B2GP-PLYP-D3(BJ) against ωB97M-V": {"on_each_member's_sign": {"agree": 4, "disagree": 0}, "on_each_pair's_order": {"agree": 6, "disagree": 0}, "mean_difference": 0.56, "mean_absolute_difference_as_percent_of_the_mean_size": 4.4, "mean_absolute_difference_in_changes_between_members_as_percent_of_their_mean_size": 6.9}, "CCSD(T) against ωB97M-V": {"on_each_member's_sign": {"agree": 2, "disagree": 0}, "on_each_pair's_order": {"agree": 1, "disagree": 0}, "mean_difference": 0.645, "mean_absolute_difference_as_percent_of_the_mean_size": 5.4, "mean_absolute_difference_in_changes_between_members_as_percent_of_their_mean_size": 6.3}}}, {"quantity": "the threshold at 0 K of dissociative attachment, with the electron on what remains, in eV", "methods_and_checks": ["A threshold is the least energy that an electron has to bring for the parts at rest, with no barrier or resonance calculated, and a negative one means that the step gives out energy. Single points in PySCF, in a triple-zeta basis with diffuse functions (quadruple zeta for CCSD(T)), on ωB97X-D3(BJ) structures, with a shared spin–orbit shift and, unless the value is vertical, zero-point energy. A member may never have been made. Each ion has the lowest form that any start reached. Other isomers weren't searched for, and may lie lower. Thresholds of attachment aren't checked against measurements."], "members": [{"member": "e⁻ + Nb(NtBu) → Nb⁻ + NtBu", "note": "One determinant may give only part of the spin–orbit lowering of the free Nb⁻, so thresholds that produce it may be too high.", "ωB97M-V": 4.34, "PBE0-D3(BJ)": 4.6, "r²SCAN-D4": 4.61, "B2GP-PLYP-D3(BJ)": 4.91, "CCSD(T)": 4.68}, {"member": "e⁻ + Nb(NtBu)F → NbF⁻ + NtBu", "note": "The methods disagree on the spin of NbF⁻: the sextet is lower in r²SCAN-D4, by up to 0.13 eV. The relaxed NbF⁻ is taken as the quartet in every method.", "ωB97M-V": 4.29, "PBE0-D3(BJ)": 4.47, "r²SCAN-D4": 4.55, "B2GP-PLYP-D3(BJ)": 4.87, "CCSD(T)": 4.6}, {"member": "e⁻ + Nb(NtBu)F2 → NbF2⁻ + NtBu", "ωB97M-V": 3.97, "PBE0-D3(BJ)": 4.21, "r²SCAN-D4": 4.4, "B2GP-PLYP-D3(BJ)": 4.48}, {"member": "e⁻ + Nb(NtBu)F3 → NbF3⁻ + NtBu", "note": "The methods disagree on the spin of NbF3⁻: the quartet is lower in PBE0-D3(BJ) and r²SCAN-D4, by up to 0.12 eV. The relaxed NbF3⁻ is taken as the doublet in every method.", "ωB97M-V": 4.45, "PBE0-D3(BJ)": 4.61, "r²SCAN-D4": 4.7, "B2GP-PLYP-D3(BJ)": 4.96}], "agreement": {"margin": 0.05, "all methods": {"on_each_member's_sign": {"agree": 4, "disagree": 0}, "on_each_pair's_order": {"agree": 4, "disagree": 0, "too_close_to_tell": 2}}, "PBE0-D3(BJ) against ωB97M-V": {"on_each_member's_sign": {"agree": 4, "disagree": 0}, "on_each_pair's_order": {"agree": 4, "disagree": 0, "too_close_to_tell": 2}, "mean_difference": 0.21, "mean_absolute_difference_as_percent_of_the_mean_size": 4.9, "mean_absolute_difference_in_changes_between_members_as_percent_of_their_mean_size": 24.2}, "r²SCAN-D4 against ωB97M-V": {"on_each_member's_sign": {"agree": 4, "disagree": 0}, "on_each_pair's_order": {"agree": 5, "disagree": 0, "too_close_to_tell": 1}, "mean_difference": 0.303, "mean_absolute_difference_as_percent_of_the_mean_size": 7.1, "mean_absolute_difference_in_changes_between_members_as_percent_of_their_mean_size": 36.9}, "B2GP-PLYP-D3(BJ) against ωB97M-V": {"on_each_member's_sign": {"agree": 4, "disagree": 0}, "on_each_pair's_order": {"agree": 4, "disagree": 0, "too_close_to_tell": 2}, "mean_difference": 0.543, "mean_absolute_difference_as_percent_of_the_mean_size": 12.7, "mean_absolute_difference_in_changes_between_members_as_percent_of_their_mean_size": 18.1}, "CCSD(T) against ωB97M-V": {"on_each_member's_sign": {"agree": 2, "disagree": 0}, "on_each_pair's_order": {"agree": 0, "disagree": 0, "too_close_to_tell": 1}, "mean_difference": 0.325, "mean_absolute_difference_as_percent_of_the_mean_size": 7.5, "mean_absolute_difference_in_changes_between_members_as_percent_of_their_mean_size": null}}}]}